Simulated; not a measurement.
{"formula": "Ti5Si3", "space_group": "P6_3/mcm", "property": "the elastic constants, and the bulk, shear and Young's moduli", "method": {"name": "small strains, starting from the crystal as relaxed in PBE+D3", "program": "our DFT code", "run_in": "PBE+D3", "as_run": ["Our DFT code strained the relaxed crystal, in PBE+D3."], "in_general": "The cell is strained slightly along each independent direction, its atoms are relaxed, and the elastic constants are read from the stresses, in the ground state's own method and magnetic order. The moduli are Hill's means for a dense polycrystal at 0 K. They say how a perfect crystal gives at first, and nothing of when it yields or breaks. Our DFT code, VASP or ABINIT gives the forces and stresses, and our own scripts fit the constants to them. Outside our DFT code they also relax the atoms, and they correct VASP's stress for its cutoff."}, "notes": ["Our DFT code strained the relaxed crystal, in PBE+D3."], "structure": {"cell": {"a": 7.373, "c": 5.041}, "sites": [["Ti", "4d", "1/3", "2/3", 0], ["Ti", "6g", 0.2479, 0, 0.25], ["Si", "6g", 0.607, 0, 0.25]], "relaxed_in": "PBE+D3", "starting_structure": "a measured one from the Crystallography Open Database"}, "values": {"bulk_modulus_in_GPa": 153, "shear_modulus_in_GPa": 104, "Young's_modulus_in_GPa": 254}, "notes_on_the_results": {"notes": ["Elastic constants in GPa (atoms relaxed under strains of about 2%, x along a and y in the plane of a and b): C₁₁ = 308, C₁₂ = 122, C₁₃ = 58.0, C₃₃ = 294, C₄₄ = 103.", "A polycrystal, by Hill's mean: bulk modulus 153 GPa, shear modulus 104 GPa, Young's modulus 254 GPa, Poisson's ratio 0.22."]}, "run_times": {"this_calculation": ["Our DFT code, PBE+D3 relaxation in a fixed cell for the elastic constants, 4 runs (16 atoms, 1,134 k-points): from 15 s (4 steps) to 4.1 min (5 steps) on 16 vCPUs, summing to 8.0 min."]}}